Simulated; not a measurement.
{"material": "amorphous Al₅₁Ca₄₉ oxide", "nominal_atomic_percent": {"Al": 22.62, "Ca": 21.73, "O": 55.65}, "how_its_cells_were_made": "The learned potential PET-MAD-S 1.6 cooled 6 melts of about 97 atoms (starting temperature 3200 to 3800 K) at 71 to 83 K/ps, with its pressure corrected to DFT's, to 45% of their starting temperature, and then to 300 K in a few ps. VASP, in r²SCAN+rVV10 without spin, then relaxed each glass's atoms and volume at 0 K. Springs kept the hot anions from pairing. So fast a quench leaves more disorder than a real glass has, and the composition may really crystallise or unmix.", "cells": 6, "density": {"method": "The volume that VASP's r²SCAN+rVV10 gave after the learned potential's quench.", "known_error": "It was 4% from the measured density (root mean square) in 45 oxide glasses and dense films.", "g_per_cm3": 2.93}, "thermal_conductivity": {"method": "Calculated by the harmonic theory of Allen and Feldman, in r²SCAN+rVV10 without spin, by our plane-wave PAW DFT code. That relaxed each cell's atoms again at its volume, to 0.003 eV/Å, and found its force constants by perturbation theory, at 500 eV and Γ. They were interpolated to 4×4×4 wavevectors, with the long-ranged forces of the Born charges. A mode's diffusivity sums its couplings to the others by the heat flux, and we gave that sum's delta function a Gaussian's standard deviation of 1.2 meV, which is four spacings of the lower half of the modes. The modes have Bose–Einstein statistics, and the structure is frozen at every temperature. Anharmonicity, the long free paths of sound waves, any electrons' heat and a film's interfaces are left out.", "known_error": "It usually reads low, and it failed its check on films. For about 55 bulk oxide glasses at room temperature, it gave a median 0.8 of the measured value, and 0.65 to 1.1 for eight in ten. About a quarter of those were measured as diffusivities, which we multiplied by our own heat capacities. For 19 oxide and nitride films the median was 0.8 too, but that range was 0.5 to 1.6, and it predicted the changes between one laboratory's films no better than assuming none. In–Zn and In–Ga–Zn oxides read 0.45 to 0.75, and no oxide of Hf or Zr could be checked. Other temperatures are nearly unchecked, and the cold values can be much lower still, as Si₃N₄'s was at 100 K.", "numerical_tests": "In tests on three to fourteen oxide cells each, other k-points, a higher cutoff or HSE06 moved the value at 300 K by under 2%. Twice the atoms moved Al₂O₃'s by 2%, and SiO₂'s by −1 ± 8%. VASP's force constants, with our own sum, agreed within 3% in two cells.", "at_300_k_w_per_m_k": 1.05, "its_standard_error_over_the_cells": 0.02, "by_cell_at_300_k_w_per_m_k": {"1": 1.08, "2": 1.02, "3": 1.11, "4": 0.991, "5": 1.08, "6": 1.01}, "thermal_diffusivity_at_300_k_mm2_per_s": 0.472, "by_temperature_w_per_m_k": {"100 K": 0.53, "150 K": 0.746, "200 K": 0.887, "250 K": 0.981, "300 K": 1.05, "400 K": 1.13, "500 K": 1.17, "600 K": 1.2}}, "minimum_thermal_conductivity": {"method": "Cahill and Pohl's formula, for comparison, with the speeds of sound from Voigt's averages of VASP's r²SCAN+rVV10 elastic constants. For those a learned potential proposed how the ions follow a strain.", "known_error": "For about 75 oxides and nitrides, the value at 300 K was a median 1.0 times the measured one, and 0.7 to 1.6 for eight in ten. Such cells' Young's moduli average about a fifth under the measured ones, so the speeds are probably a tenth low.", "longitudinal_and_transverse_speeds_km_per_s": [6.42, 3.37], "at_300_k_w_per_m_k": 1.1, "at_high_temperature_w_per_m_k": 1.3}, "thermodynamics": {"method": "Our harmonic sums over the same r²SCAN+rVV10 modes of our DFT code, at constant volume.", "known_error": "They weren't checked against measurements. They leave out anharmonicity, expansion, the glass transition and the configurational entropy.", "heat_capacity_j_per_g_k": {"100 K": 0.288, "150 K": 0.453, "200 K": 0.582, "250 K": 0.681, "300 K": 0.756, "400 K": 0.856, "500 K": 0.915, "600 K": 0.952}, "vibrational_entropy_at_300_k_j_per_k_and_mole_of_atoms": 17.6, "zero_point_energy_mev_per_atom": 76.0}, "vibrations": {"method": "Our sums over the same harmonic r²SCAN+rVV10 modes and Allen–Feldman diffusivities of our DFT code, with the cells pooled. A participation ratio is 1 where all atoms share a mode's energy equally.", "known_error": "They weren't checked against measurements. In four cells of various glasses, VASP's wavenumbers agreed within about 5 cm⁻¹ (root mean square). So small a cell describes the lowest band poorly, and overstates a localised mode's participation ratio.", "columns": ["per cent of the modes", "their mean diffusivity in mm²/s", "per cent of the conductivity at 300 K", "their mean participation ratio at Γ", "per cent of the infrared intensity at Γ, by the Born charges of every cell"], "by_wavenumber_per_cm": {"0 to 50": [0.8, 1.585, 3.9, 0.21, 0.1], "50 to 100": [4.6, 0.817, 10.8, 0.35, 0.9], "100 to 150": [8.0, 0.66, 15.0, 0.38, 2.0], "150 to 200": [9.2, 0.604, 15.5, 0.39, 3.3], "200 to 250": [9.4, 0.546, 13.7, 0.44, 5.1], "250 to 300": [9.0, 0.484, 11.2, 0.47, 6.4], "300 to 350": [8.4, 0.428, 8.7, 0.49, 6.4], "350 to 400": [7.4, 0.375, 6.3, 0.45, 7.0], "400 to 450": [6.6, 0.356, 5.0, 0.42, 7.1], "450 to 500": [5.4, 0.296, 3.1, 0.36, 5.5], "500 to 550": [3.2, 0.195, 1.1, 0.29, 2.8], "550 to 600": [3.2, 0.179, 0.9, 0.27, 3.1], "600 to 650": [3.4, 0.162, 0.8, 0.23, 4.3], "650 to 700": [3.7, 0.159, 0.8, 0.19, 7.8], "700 to 750": [4.0, 0.161, 0.8, 0.19, 9.3], "750 to 800": [5.0, 0.187, 1.0, 0.2, 12.6], "800 to 850": [3.9, 0.226, 0.8, 0.18, 8.3], "850 to 900": [2.8, 0.216, 0.5, 0.12, 5.0], "900 to 950": [1.3, 0.109, 0.1, 0.05, 1.7], "950 to 1000": [0.6, 0.083, 0.0, 0.04, 1.2]}}, "dielectric_response": {"method": "Perturbation theory in r²SCAN+rVV10 by our DFT code, on a shifted 2×2×2 mesh, with the ions' part from the harmonic modes at Γ. One soft mode can dominate that part in a cell, so these are medians over every cell.", "known_error": "These weren't themselves checked against measurements. In 356 oxide cells both constants were a median 2% above those of a method in VASP, whose static constant erred by about 25% against measured oxides. That one was 1.6 to 1.8 times too high for five of nine films with much La or Zr, and only 0.4 to 0.6 of the four highest measured constants, those of Nb₂O₅, SrTa₂O₆, LaLuO₃ and a bismuth borate.", "electronic_dielectric_constant": 2.9, "static_dielectric_constant": 10.0, "mean_born_charges_e": {"Al": 2.49, "Ca": 2.31, "O": -1.91}}, "run_times": ["r²SCAN+rVV10 relaxation, perturbation theory with a field and Allen–Feldman sums in our DFT code, 6 runs (97 to 99 atoms): 310 to 401 s each on 16 vCPUs (AMD EPYC)."]}